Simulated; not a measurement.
{"formula": "Cu2ZnGeSe2S2", "space_group": "Pmn2_1", "property": "point defect", "of": {"defect": "N on Se's site"}, "method": {"name": "DD-RSH-CAM supercell at one k-point, with the atoms held where r²SCAN left them after a search in PBEsol, and corrected for its size", "program": "VASP 6.6.1, with our DFT code for the band gap and the permittivities, and pydefect 0.10.1 for the correction", "known_error": "Four deep acceptors' levels were 0.4 to 1.2 eV deeper than measured."}, "notes": ["Charges from +1 to −1 were calculated, in a supercell of 64 atoms whose images lie 12.0 Å apart. There, at one mean-value k-point, away from Γ, VASP relaxed eight defect structures with PBEsol, and then, with r²SCAN, the best at each charge that the defect held. A relaxation stops, often at its first step in the second functional, once it is predicted to gain under 4 meV more in the first or 8 meV in the second, and that gain is counted. One that runs out of steps may have up to 50 meV left. The size correction (after Kumagai and Oba) uses a static permittivity of 10.4 to 11.2 by axis.", "Only the nearest neighbours are listed, so longer bonds may be left out.", "A shallow level's depth isn't the hybrid's own, since the model takes its mass and permittivity from the study in r²SCAN.", "The remaining notes are on the crystal's structure and ground state.", "r²SCAN puts Cu's and Ag's filled d levels too high, so such a compound's gap is typically 0.6 to 1.1 eV too narrow, and can close."], "caution": "Some of these results are doubtful; see the notes after them.", "values": {"host_band_gap_eV": 1.99, "stable_charges": [0, -1], "transition_levels": [{"charges": "0/-1", "above_valence_band_eV": 0.06, "below_conduction_band_eV": 1.94, "kind": "shallow acceptor"}]}, "structure": {"cell": {"a": 7.672, "b": 6.646, "c": 6.309}, "sites": [["Cu", "4b", 0.249, 0.1895, 0], ["Zn", "2a", 0, 0.3541, 0.485], ["Ge", "2a", 0, 0.6616, 0.9889], ["Se", "4b", 0.2479, 0.8385, 0.1195], ["S", "2a", 0, 0.3431, 0.1126], ["S", "2a", 0, 0.6768, 0.6288]], "relaxed_in": "r²SCAN", "starting_structure": "a calculated one from the Materials Project"}, "ground_state": {"method": "r²SCAN", "program": "our DFT code", "energy_above_hull_meV_per_atom": 7, "magnetic_order": "none"}, "notes_on_the_results": {"notes": ["VASP then ran DD-RSH-CAM on two of the defect's structures and on the perfect cell, with the atoms held. Those are the states that were stable in r²SCAN or might become so, and the hybrid hasn't tested any other charge. The valence-band top is the perfect cell's highest level, moved by r²SCAN's step from its k-point to the true top, and the gap of 2.0 eV is DD-RSH-CAM's by our DFT code. DD-RSH-CAM's share of exact exchange falls from 100% at short range to 12% at long range, which is the inverse of the crystal's electronic permittivity, and is half way between at 0.4 Å. In our tests DD-RSH-CAM gives Cu₂O its measured gap, but makes those of CuCl, CuBr and CuI 0.5 to 0.8 eV too wide.", "As the Fermi level rises through the gap, the defect's charge goes from 0 to −1. (0/−1) is shallow: no deeper state of its hole was found, and a hydrogen-like model with a calculated band mass of 0.5 free-electron masses binds it by roughly 0.057 eV. No positive state was found to be stable in the gap.", "Counting from the valence-band top, the study from r²SCAN's energies, in HSE06's gap of 1.5 eV, has (0/−1) shallow, about 0.057 eV from the valence-band top by a hydrogen-like model.", "At a charge of −1, it has 1 Ge at 1.84 Å, 2 Cu at 1.98 Å and 1 Zn at 1.98 Å, where Se had 1 Ge at 2.38 Å, 2 Cu at 2.41 to 2.45 Å and 1 Zn at 2.47 Å, and lies 0.3 Å off the site.", "In DD-RSH-CAM some of the charge is in a band at a charge of 0, so that state is left out.", "At a charge of −1, DD-RSH-CAM leaves a force of 1.3 eV/Å, net of any in the perfect cell, on an atom, so that state might gain up to some tenths of an eV by relaxing.", "These further numbers aren't settled. A state at a charge of 0 isn't counted, since some of the charge is in a band. If it is counted, then by DD-RSH-CAM's own states, at 0 and −1, (0/−1) lies 0.18 eV above the valence-band top. The energy of so spread a hole depends on the cell. At its one k-point, the perfect crystal's highest filled level lies 0.16 eV below the valence-band top, and the hole gains up to 0.19 eV by exchange with itself.", "The remaining notes are on the crystal's structure and ground state.", "Learned potentials relaxed some other structures of this formula and put them higher, and DFT didn't calculate them, so one may still be lower."]}, "run_times": {"this_property": ["Our DFT code, r²SCAN DFPT permittivity and Born charges with their ground state (16 atoms, 120 k-points, further k-points of its own for the field's response): 2.3 min on 16 vCPUs (AMD EPYC).", "Our DFT code, RPA@r²SCAN dielectric matrix at one q-point with its ground state (16 atoms, 2 k-points, 1,342 empty bands, 150 eV screening cutoff): 44 s on 16 vCPUs (Intel Xeon).", "Our DFT code, DD-RSH-CAM single point (16 atoms, 54 k-points): 5.5 min on 16 vCPUs (Intel Xeon).", "Our DFT code, r²SCAN single point (16 atoms, 36 k-points): 24 s on 4 vCPUs (Intel Xeon Platinum 8488C).", "Our DFT code, HSE06 single point (16 atoms, 54 k-points): 2.1 min on 16 vCPUs (Intel Xeon).", "Our DFT code, r²SCAN single point with band energies (16 atoms, 64 k-points, bands at 4 k-points): 47 s on 4 vCPUs (Intel Xeon Platinum 8259CL).", "Our DFT code, r²SCAN DFPT Γ-point phonons, permittivity and Born charges with their ground state (16 atoms, 120 k-points, further k-points of its own for the field's response): 3.0 min on 16 vCPUs (AMD EPYC).", "pydefect, finite-size charge corrections, 8 runs: 2 to 3 s each on 4 vCPUs (AMD EPYC), summing to 20 s.", "Its runs, timed or not, include those on the perfect crystal, and the semilocal search for the defect's structures."]}}